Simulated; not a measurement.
{"formula": "Rb2PbNp2Se6", "space_group": "C2/m", "property": "Bader charges", "method": {"name": "r²SCAN+rVV10, with Bader's analysis of the density", "program": "our DFT code", "known_error": "In our tests on over 100 crystals, our DFT code's and VASP's mean charges of an element differed by 0.01 e in the median, and by about 0.3 e at most, in perchlorates, where our DFT code's match a calculation with all the electrons."}, "notes": ["A Bader charge is not an oxidation state: in a salt it's usually smaller, and in an alloy it also counts how the atoms share the space.", "Our own script averages the atoms' charges, and gives any maximum of the density on a bond between two like atoms of a non-metal or metalloid to those atoms.", "The values leave out spin–orbit coupling.", "The remaining notes are on the crystal's structure and ground state.", "A partly filled 5f shell has several states in r²SCAN, and a calculation can end in one that is up to 0.1 eV per atom above the lowest, with another gap and another ranking of the magnetic orders.", "The ground state's moments on neptunium are the spins alone, without the orbital moments that spin–orbit coupling brings. The real moments on neptunium, and their order, may be quite different, or they may vanish.", "r²SCAN puts the filled 5f levels of neptunium too high and the empty ones too low, so the real gap may be much wider than r²SCAN's.", "r²SCAN+rVV10 can choose the wrong magnetic order, or give one to a crystal that really has none."], "caution": "The crystal's structure or ground state is in some doubt; see the notes after the results.", "values": {"mean_charges_e": {"Rb": 0.81, "Pb": 0.94, "Np": 1.91, "Se": -1.07}, "mean_basin_volumes_Å3": {"Rb": 29.5, "Pb": 26.3, "Np": 20.5, "Se": 38.4}}, "structure": {"cell": {"a": 7.333, "b": 12.798, "c": 8.271, "beta": 105.87}, "sites": [["Rb", "4g", 0, 0.1573, 0], ["Pb", "2c", 0, 0, 0.5], ["Np", "4h", 0, 0.3341, 0.5], ["Se", "4i", 0.2986, 0, 0.3012], ["Se", "8j", 0.2383, 0.1794, 0.6962]], "relaxed_in": "r²SCAN+rVV10", "starting_structure": "a calculated one from the Alexandria database"}, "ground_state": {"method": "r²SCAN+rVV10", "program": "our DFT code", "energy_above_hull_meV_per_atom": 0, "magnetic_order": "antiferromagnetic"}, "notes_on_the_results": {"notes": ["The basins leave out 4% of the cell, where the density is under 0.001 electrons per bohr³.", "The remaining notes are on the crystal's structure and ground state.", "The ground state's band edges weren't searched for again with spin–orbit coupling, so its gap with that may be too wide."]}, "run_times": {"this_property": ["Our DFT code, r²SCAN+rVV10 single point with Bader charges (22 atoms, 60 k-points, spin-polarised): 7.1 min on 16 vCPUs (Intel Xeon)."]}}